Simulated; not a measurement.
{"formula": "SrAg2SnSe4", "space_group": "I222", "property": "electronic permittivity and Born charges", "method": {"name": "HSE06 perturbation theory, with the ions held, on the structure from r²SCAN+rVV10", "program": "dft", "known_error": "In our tests of HSE06 on 19 crystals without moments, the electronic permittivity was typically 2% from the measured one, and at worst 35% too low."}, "notes": ["The structure's stability wasn't tested in HSE06.", "The values leave out spin–orbit coupling.", "The remaining notes are on the crystal's structure and ground state.", "r²SCAN+rVV10 puts Cu's and Ag's filled d levels too high, so such a compound's gap is typically 0.6 to 1.1 eV too narrow, and can close."], "caution": "Some of these results are doubtful; see the notes after them.", "values": {"electronic_permittivity": null, "refractive_index": null, "principal_refractive_indices": null, "birefringence": null, "reflectance_below_the_gap": null, "electronic_polarisability_Å3_per_formula_unit": null, "electronic_permittivity_tensor": null, "born_charges_e": null}, "structure": {"cell": {"a": 7.175, "b": 7.374, "c": 8.004}, "sites": [["Ag", "4i", 0, 0, 0.316], ["Sr", "2b", 0.5, 0, 0], ["Sn", "2d", 0, 0.5, 0], ["Se", "8k", 0.2046, 0.2999, 0.1806]], "relaxed_in": "r²SCAN+rVV10", "starting_structure": "a calculated one, made by putting other elements into a structure from the Materials Project or the Crystallography Open Database and relaxing it with the learned potential PET-OMat"}, "ground_state": {"method": "r²SCAN+rVV10", "program": "dft", "energy_above_hull_meV_per_atom": 10, "magnetic_order": "none"}, "notes_on_the_results": {"notes": ["The numbers that follow are only as calculated, and are too unsure to count as results. The response to a field didn't converge with the k-points of our usual mesh, and no finer one was run.", "Electronic permittivity ε∞, with the ions held: 7.44 along a, 7.03 along b and 5.98 along c, with a mean of 6.82. Well below the gap and above the vibrations, the mean gives a refractive index of 2.611, and the birefringence is 0.282.", "Born charges in e, as means over directions: Ag +1.16 (principal values +0.58, +1.30 and +1.58), Sr +2.78 (principal values +2.48, +2.85 and +3.01), Sn +2.95 (principal values +2.59, +3.09 and +3.19), Se −2.01 (principal values −2.52, −1.94 and −1.58).", "Where the gap without exact exchange is narrow or closed, as it is here, HSE06's electronic permittivity can be far off."]}, "run_times": {"this_property": ["HSE06 single point (8 atoms, 45 k-points): 22 s on 16 vCPUs (AMD EPYC).", "HSE06 DFPT permittivity and Born charges with their ground state (8 atoms, 45 k-points): 13 min on 32 vCPUs (AMD EPYC).", "Together these used 7.1 vCPU-hours."]}}